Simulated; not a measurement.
{"formula": "Ca2InAlS5", "space_group": "Cmc2_1", "property": "effective masses", "method": {"name": "r²SCAN without spin–orbit coupling or phonons, as the bare bands' conductivity masses, averaged over each edge's carriers at 300 K", "program": "The DFT code and BoltzTraP2 26.3.1", "known_error": "In our tests against HSE06 with spin–orbit coupling, r²SCAN's mean masses were 8% off for the electrons of 12 semiconductors and 13% off for the holes of nine, which were mostly too light."}, "notes": ["A carrier's mass is the harmonic mean over directions.", "The distance to the next band is the least at one k-point, among the states within 0.1 eV of the edge.", "Coordinates of k are in the reciprocal axes of the conventional cell.", "The remaining notes are on the crystal's structure and ground state.", "The gap in r²SCAN is typically 20 to 30% too narrow, by our tests."], "caution": "Some of these results are doubtful; see the notes after them.", "structure": {"cell": {"a": 3.785, "b": 17.015, "c": 12.076}, "sites": [["Ca", "4a", 0, 0.106, 0], ["Ca", "4a", 0, 0.1275, 0.3491], ["In", "4a", 0, 0.2147, 0.634], ["Al", "4a", 0, 0.4409, 0.2347], ["S", "4a", 0, 0.045, 0.6301], ["S", "4a", 0, 0.2824, 0.987], ["S", "4a", 0, 0.3127, 0.284], ["S", "4a", 0, 0.3609, 0.6675], ["S", "4a", 0, 0.4981, 0.8955]], "relaxed_in": "r²SCAN", "starting_structure": "a calculated one from the Alexandria database"}, "values": {"electron_mass_mₑ": 0.86, "electron_masses_by_direction_mₑ": {"along c": 0.69, "along a": 0.87, "along b": 1.1}, "electron_density_of_states_mass_mₑ": 1.6, "effective_density_of_conduction_states_at_300_K_per_cm3": 5.2e+19, "conduction_bottom_at": "near k = (0.4, 0, 0)", "distance_to_the_next_conduction_band_eV": 0.19, "hole_mass_mₑ": 1.7, "hole_masses_by_direction_mₑ": {"along c": 0.85, "along a": 2.4, "along b": 5.9}, "hole_density_of_states_mass_mₑ": 3.6, "effective_density_of_valence_states_at_300_K_per_cm3": 1.7e+20, "valence_top_at": "near k = (0.2, 1, 0)", "distance_to_the_next_valence_band_eV": 0.06}, "ground_state": {"method": "r²SCAN", "program": "dft", "energy_above_hull_meV_per_atom": 37, "magnetic_order": "none"}, "notes_on_the_results": {"notes": ["HSE06 puts the conduction bottom at Γ, so the electrons' masses may differ from these."]}, "run_times": {"this_property": ["r²SCAN single point with band energies, 6 runs (18 atoms, 24 k-points): from 16 s (bands at 34 k-points) to 70 s (bands at 320 k-points) on 16 vCPUs (AMD EPYC), summing to 4.5 min.", "r²SCAN single point with band energies (18 atoms, 24 k-points, bands at 2 k-points): 22 s on 4 vCPUs (AMD EPYC).", "BoltzTraP2, band interpolation and Boltzmann transport (18 atoms, 8 bands, 529 irreducible k-points): 12 s on 4 vCPUs (AMD EPYC).", "Together these used 73 vCPU-minutes."]}}